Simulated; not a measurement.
{"formula": "Ba3NF3", "space_group": "P2_1/m", "property": "point defect", "of": {"defect": "S on N's site"}, "method": {"name": "r²SCAN supercell at one k-point, searched from several starting structures in PBEsol, relaxed in VASP, given its energies by single points in our DFT code, corrected for its size, and set against HSE06's band edges", "program": "VASP 6.6.1 for the supercells' structures, with our DFT code for their energies, our DFT code for the band edges and the permittivity, and pydefect 0.10.1 for the correction", "known_error": "Twenty donors' levels were 0.15 eV from measured ones on average, but the seven deeper than 0.1 eV were 0.4 off and the worst 1.4; formation energies were 0.5 eV off for Schottky and Frenkel pairs, nearly all in halides, and a like calculation of neutral oxygen vacancies was 0.8 eV off. All those tests but the oxygen vacancies' had VASP's energies for the supercells, and not our DFT code's. The cells weren't relaxed again in our DFT code, which would usually change the energies only slightly."}, "notes": ["Charges from +1 to −1 were calculated, in a supercell of 56 atoms whose images lie 11.1 Å apart. There, at one mean-value k-point, away from Γ, VASP relaxed ten defect structures with PBEsol, and then, with r²SCAN, the best at each charge that the defect held. A relaxation stops, often at its first step in the second functional, once it is predicted to gain under 4 meV more in the first or 8 meV in the second, and that gain is counted. One that runs out of steps may have up to 50 meV left. The size correction (after Kumagai and Oba) uses a static permittivity of 14 to 37 by axis.", "Only the nearest neighbours are listed, so longer bonds may be left out.", "The remaining notes are on the crystal's structure and ground state.", "The gap in r²SCAN is typically 20 to 30% too narrow, by our tests."], "caution": "Some of these results are doubtful; see the notes after them.", "structure": {"cell": {"a": 7.602, "b": 4.052, "c": 10.602, "beta": 102.14}, "sites": [["Ba", "2e", 0.0831, 0.25, 0.3677], ["Ba", "2e", 0.2247, 0.25, 0.9244], ["Ba", "2e", 0.5933, 0.25, 0.3453], ["N", "2e", 0.1675, 0.25, 0.657], ["F", "2e", 0.0103, 0.25, 0.108], ["F", "2e", 0.5544, 0.25, 0.0977], ["F", "2e", 0.6478, 0.25, 0.6053]], "relaxed_in": "r²SCAN", "starting_structure": "a calculated one from the Alexandria database"}, "values": {"host_band_gap_eV": 2.27, "stable_charges": [1, 0], "further_charges_may_be_stable": true, "transition_levels": [{"charges": "+1/0", "above_valence_band_eV": 2.26, "below_conduction_band_eV": 0.01, "kind": "shallow donor"}], "formation_energy_with_fermi_level_at_valence_band_top_eV": {"+1": -0.8, "0": 1.47}, "formation_energy_with_fermi_level_in_mid_gap_eV": 0.34, "growth_for_these_energies": {"chemical_potentials_from_elements_at_0_K_eV": {"S": -4.35, "N": -0.82}, "in_equilibrium_with": ["the phases into which the crystal would decompose, in its place", "solid BaF₂ from the Materials Project", "solid Ba₂NF from the Materials Project", "solid Ba₁₂N₇ from our own calculations", "solid BaS from the Materials Project"]}}, "ground_state": {"method": "r²SCAN", "program": "our DFT code", "energy_above_hull_meV_per_atom": 41, "magnetic_order": "none"}, "notes_on_the_results": {"notes": ["Aligned by the mean electrostatic potential, HSE06's valence-band top lies 0.49 eV below r²SCAN's, and its conduction-band bottom 0.25 eV above r²SCAN's, whose gap is 1.53 eV with the supercell's settings. Unless it is said below, a deep level stays put while those edges move, so its depth changes by that edge's shift.", "The formation energies and levels are from single points in our DFT code with r²SCAN, at the same k-point, on the structures that VASP relaxed: the perfect cell's and the defect's at a charge of +1. The elements' energies are our DFT code's too, as the chemical potentials are. The structures, the spins, the orbitals that decide which states count and the band masses are VASP's. So are r²SCAN's own gap and band edges above.", "The level (+1/0) is shallow: no deeper state of its electron was found by a search that began in PBEsol, and a hydrogen-like model with a calculated band mass of 0.67 free-electron masses binds it by roughly 0.014 eV.", "At a charge of +1, it has 6 Ba at 2.99 to 3.11 Å and 2 F at 3.62 Å, where N had 6 Ba at 2.73 to 3.00 Å and 2 F at 3.61 Å.", "By these energies the crystal can't form from F₂ and N₂ at 1000 K and 1 bar (−1.09 eV for F and −1.03 eV for N), so, of the growths that its competing phases allow, the one that needs the least of those gases is taken, whether or not it is the best. These energies put the crystal 41 meV per atom above its competing phases of other formulas, so it is taken as level with them, which narrows the chemical potentials' range or fixes them.", "At a charge of −1 the extra electrons spread widely from each of the search's usual starting structures that settled in PBEsol, whose conduction band lies too low. So four distorted starting structures were relaxed again at a k-point where that band lies 0.37 eV higher. None gave a settled structure with those electrons localised in the gap. A DX centre isn't ruled out.", "With the Fermi level less than 0.80 eV above the valence-band top its energy is below zero, so it would form until it had pushed the Fermi level back."]}, "run_times": {"this_property": ["Our DFT code, r²SCAN single point (14 atoms, 30 k-points): 10 s on 4 vCPUs (Intel Xeon).", "Our DFT code, HSE06 single point with band energies (14 atoms, 30 k-points, bands at 5 k-points): 84 s on 16 vCPUs (AMD EPYC).", "Our DFT code, r²SCAN single point with band energies (14 atoms, 70 k-points, bands at 4 k-points): 17 s on 4 vCPUs (Intel Xeon).", "Our DFT code, r²SCAN DFPT Γ-point phonons, permittivity and Born charges with their ground state (14 atoms, 48 k-points, further k-points of its own for the field's response): 52 s on 16 vCPUs (AMD EPYC).", "pydefect, finite-size charge corrections, 9 runs: 2 to 4 s each on 4 vCPUs (AMD EPYC), summing to 27 s.", "Our DFT code, r²SCAN single point, 2 runs (56 atoms, 1 k-point): 20 s (charged cell) and 38 s on 4 vCPUs (Intel Xeon).", "Its runs, timed or not, include those on the perfect crystal, and any on an element, but not those behind its hull of competing phases."]}}